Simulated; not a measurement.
{"formula": "AcMo2O7F", "space_group": "P2/c", "property": "electric field gradients and quadrupole couplings", "method": {"name": "r²SCAN", "program": "dft", "known_error": "In our tests on 74 crystals, 83 quadrupole couplings of various elements lay typically 10% from the measured ones, and within 25% four times in five, though small ones can be far off."}, "notes": ["The gradients are for atoms at rest. Vzz is the tensor's principal value of largest size. A coupling is the size of eQVzz/h, for the isotope's tabulated quadrupole moment Q (Stone, IAEA, INDC(NDS)-0833, 2021). A site's number counts its element's sites in the structure's order.", "We haven't compared a gradient at Ac with measurement, so the known error doesn't cover it.", "The values leave out spin–orbit coupling.", "The remaining notes are on the crystal's structure and ground state.", "In a wide-gap oxide of Ti, V, Nb, Ta, Mo or W, the gap in r²SCAN is typically 0 to 15% below the measured edge of absorption, by our tests."], "caution": "Some of these results are doubtful; see the notes after them.", "structure": {"cell": {"a": 4.738, "b": 7.115, "c": 11.497, "beta": 90.94}, "sites": [["Ac", "2e", 0, 0.1755, 0.25], ["Mo", "4g", 0.1076, 0.3547, 0.5976], ["O", "2e", 0, 0.5521, 0.25], ["O", "4g", 0.0061, 0.3621, 0.4384], ["O", "4g", 0.0202, 0.1208, 0.6242], ["O", "4g", 0.465, 0.3635, 0.6021], ["F", "2f", 0.5, 0.1812, 0.25]], "relaxed_in": "r²SCAN", "starting_structure": "a guess, made by putting other elements into another crystal's structure, and relaxing or resizing it with learned potentials"}, "values": {"sites": {"Ac": {"Vzz_1e21_V_per_m2": 14.6, "asymmetry": 0.67}, "Mo": {"Vzz_1e21_V_per_m2": 11.9, "asymmetry": 0.26, "isotope": "95Mo", "quadrupole_coupling_size_MHz": 6.33, "highest_NQR_line_MHz": 1.87}, "O1": {"Vzz_1e21_V_per_m2": 7.05, "asymmetry": 0.12, "Vzz_axis": "at 20° to its shortest bond (to Mo)", "isotope": "17O", "quadrupole_coupling_size_MHz": 4.36, "highest_NQR_line_MHz": 1.31}, "O2": {"Vzz_1e21_V_per_m2": -3.56, "asymmetry": 0.68, "Vzz_axis": "at 88° to its shortest bond (to Mo)", "isotope": "17O", "quadrupole_coupling_size_MHz": 2.2, "highest_NQR_line_MHz": 0.615}, "O3": {"Vzz_1e21_V_per_m2": 3.51, "asymmetry": 0.99, "isotope": "17O", "quadrupole_coupling_size_MHz": 2.17, "highest_NQR_line_MHz": 0.575}, "O4": {"Vzz_1e21_V_per_m2": -1.95, "asymmetry": 0.3, "Vzz_axis": "at 74° to its shortest bond (to Mo)", "isotope": "17O", "quadrupole_coupling_size_MHz": 1.21, "highest_NQR_line_MHz": 0.356}, "F": {"Vzz_1e21_V_per_m2": 1.04, "asymmetry": 0.16}}}, "ground_state": {"method": "r²SCAN", "program": "dft", "energy_above_hull_meV_per_atom": 45, "magnetic_order": "none"}, "notes_on_the_results": {"notes": ["By Löwdin's projections, O1's p orbital along the axis of Vzz holds 1.52 electrons, and the two across it 1.70 each on average; O2's p orbital along the axis of Vzz holds 1.71 electrons, and the two across it 1.60 each on average; O3's p orbital along the axis of Vzz holds 1.52 electrons, and the two across it 1.60 each on average. These counts move charge from anions to cations, so they compare only between sites with like neighbours, and to about 0.03 electron. In our tests an imbalance of under 0.2 electron followed the gradient poorly.", "Where the asymmetry is near 1, Vzz's sign and axis say little."]}, "run_times": {"this_property": ["r²SCAN single point with electric field gradients (22 atoms, 96 k-points): 28 s on 16 vCPUs (Intel Xeon).", "r²SCAN single point (22 atoms, 96 k-points): 33 s on 16 vCPUs (Intel Xeon).", "Together these used 16 vCPU-minutes."]}}